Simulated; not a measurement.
{"step": "COOH* → CO* + OH*", "face": "Ru(0001)", "about": "Part of a network of reactions for the thermal atomic layer deposition of Ru on itself. The slab was cut from the crystal at rev-vdW-DF2's lattice (a = 2.711, c = 4.276 Å), and is 6.4 Å thick, with its lowest 50% of atoms held. In rev-vdW-DF2's tests of this slab with Cl, CO and an adatom, a finer k-mesh than the energies' moved an energy of adsorption by up to 0.01 eV (0.5%), a wider cell (where the site was the same) by 0.01 eV (0.6%), and more held layers by 0.07 eV (3.3%), where the percentages are of those energies' mean size.", "method": "Plane-wave PAW DFT in our DFT code. rev-vdW-DF2 made the structures and vibrations, from starts that learned potentials proposed, and r²SCAN+rVV10, optB88-vdW and RPBE are single points on those structures. optB88-vdW is close kin to rev-vdW-DF2, so their agreement shows little, and RPBE has no dispersion, so it binds large fragments too weakly. A star marks what is adsorbed. Each fragment is alone in its cell on a clean face, where a film that grows is crowded and rough. Energies are electronic, with no zero-point energy unless they say so. The slab is Ru64, with its lowest 32 atoms held, in a cell of 1.02 nm² by 22.5 Å, with a dipole correction. Its k-mesh is 2×2 shifted for structures and 3×3 shifted for energies, which are extrapolated from a Gaussian smearing of 0.2 eV. Each energy had a search for lower electronic states. rev-vdW-DF2's also tested for a magnet, and the other methods have spin only where it found one. Wavenumbers are with the slab held still, so by the reduced mass the stretch of a bond to one of its atoms is too low, by up to about half where that atom is much the lighter. Reactants and products are each at their lowest found, and apart, from runs that aren't among those timed here. Atoms count as bonded within 1.22 times the sum of their covalent radii plus 0.1 Å, and hollows of different stacking aren't told apart.", "search": "The learned potential PET-MAD began 18 scans and 40 guesses with the bonds half made, and refined the lowest, which it also tried at 24 other places. Another learned potential climbed from 32 copies of the lowest tops. DFT tried 2 of the lowest paths, and a lower one may exist. Moves between sites and conformers are taken to be faster than the step. One calculator jumped between all these structures, which is the likely cause of any warning on its trajectory's energy.", "known_errors": ["Against 15 barriers of small molecules on Ru, Rh, Ir and NiAl, derived from measurements (three are those of functionals that match molecular beams, one of them RPBE), the mean absolute error was 0.41 eV (46% of the mean size) in rev-vdW-DF2, 0.50 (55%) in r²SCAN+rVV10, 0.35 (39%) in optB88-vdW and 0.16 (18%) in RPBE. On average rev-vdW-DF2 put the 7 from the gas 0.56 eV (77%) too low, the 5 splittings on the surface 0.29 eV (31%) too low and the 3 recombinations 0.28 eV (22%) too high. In rev-vdW-DF2, 29 differences between them of over 0.2 eV (0.87 on average) were 58% off, and 86% had the right sign. So rev-vdW-DF2 missed our pass mark (0.2 eV and 25%, with differences under 50% off and 85% right in sign). RPBE met it. Trends between faces are barely tested. No measured case had a halogen, a precursor or a large ligand, or was on Mo or a silicide.", "A random 162 steps were searched again on PET-MAD alone, about three times as hard and from another seed. In rev-vdW-DF2 its top was over 0.1 eV lower (about 14% of a typical barrier) in 24, and that much higher in 11. Only 10 of the lower ones were converged saddles that lead to the products, and those were at most 0.5 eV lower.", "As a test of the program alone, VASP made r²SCAN+rVV10 single points on the same structures for 1099 steps of smaller fragments without spin. Its barriers differed from our DFT code's by a mean 0.004 eV (0.6% of their mean size), and by at most 0.03."], "outcome": "The top is a saddle that was converged on DFT's forces, with a negative curvature along its mode. DFT relaxations from its two sides gave the structures before and after it. Those could stop at 0.05 eV/Å, so either may be a shelf and no true minimum.", "top_above_the_reactants_eV": {"rev-vdW-DF2": 0.45, "r²SCAN+rVV10": 0.49, "optB88-vdW": 0.4, "RPBE": 0.43, "range": "0.09 eV, 20% of their mean size (0.09 eV without RPBE)"}, "reaction_energy_eV": {"rev-vdW-DF2": -0.81, "r²SCAN+rVV10": -0.89, "optB88-vdW": -0.85, "RPBE": -0.79, "range": "0.10 eV, 12% of their mean size (0.08 eV without RPBE)", "signs": "agree"}, "rates": {"about": "By transition-state theory, at kT/h over the highest in free energy of the top and the two sides, with no tunnelling, diffusion or count of equivalent paths. Where two fragments meet, a constant is per site, and is to be multiplied by both coverages. The adsorbate's atoms vibrate harmonically on a rigid slab, with imaginary modes and those under 50 cm⁻¹ raised to that, which understates the entropy of what is loosely bound.", "°C": [200, 300, 400], "forward": {"rev-vdW-DF2_zero_point_change_to_the_top_eV": -0.08, "rev-vdW-DF2_prefactor_over_the_top_at_300_°C_per_s": "1.8e+13", "log10_rate_constant_per_s": {"rev-vdW-DF2": [9.2, 10.0, 10.6], "r²SCAN+rVV10": [8.8, 9.7, 10.3], "optB88-vdW": [9.7, 10.4, 10.9], "RPBE": [9.4, 10.2, 10.7], "range": [0.9, 0.7, 0.6], "range_without_RPBE": [0.9, 0.7, 0.6]}}, "backward": {"rev-vdW-DF2_zero_point_change_to_the_top_eV": 0.0, "rev-vdW-DF2_prefactor_over_the_top_at_300_°C_per_s": "3.8e+12", "log10_rate_constant_per_s": {"rev-vdW-DF2": [-0.8, 1.5, 3.1], "r²SCAN+rVV10": [-2.1, 0.4, 2.2], "optB88-vdW": [-0.8, 1.5, 3.2], "RPBE": [-0.4, 1.9, 3.5], "range": [1.7, 1.5, 1.3], "range_without_RPBE": [1.3, 1.1, 1.0]}}}, "in_rev-vdW-DF2": {"apart": {"COOH*": "O to 1 Ru; C to 1 Ru", "CO*": "C to 1 Ru", "OH*": "O to 3 Ru"}, "along_the_path": {"before": {"eV_against_the_top_on_the_structures_mesh": -0.03, "parting_C2–O3_Å": 1.49, "bonded": "C to 1 Ru; O to 1 Ru"}, "top": {"eV_against_the_top_on_the_structures_mesh": 0.0, "parting_C2–O3_Å": 1.69, "bonded": "C to 1 Ru; O to 1 Ru"}, "after": {"eV_against_the_top_on_the_structures_mesh": -1.14, "parting_C2–O3_Å": 3.59, "bonded": "C to 1 Ru; O to 2 Ru"}}, "at_the_top": {"bonds_to_the_slab_Å": {"C2–Ru(s)": [2.03], "O3–Ru(s)": [2.13]}, "own_bonds_Å": {"O1–C2": 1.18, "C2–O3": 1.69, "O3–H4": 0.98}, "bader_charge_e": -0.49, "bader_charges_e": {"O1": -1.13, "C2": 1.05, "O3": -0.97, "H4": 0.56}, "work_function_eV": {"clean": 5.3, "with_it": 5.37}, "d_band_centre_of_the_bonded_atoms_when_clean_eV": -1.46, "largest_move_of_a_slab_atom_Å": 0.06, "wavenumbers_cm-1": "287i 46 88 137 266 350 411 497 615 910 1813 3559", "structure_Å": "O1 0.00 0.00 3.09; C2 0.02 0.50 2.02; O3 -0.49 2.11 2.07; H4 -1.19 2.20 2.75; Ru(s) 0.40 0.15 0.06; Ru(s) -0.94 2.50 0.02"}}, "run_times": ["a search for a fragment's poses with the learned potential PET-MAD (68 atoms): 152 s on 16 vCPUs (AMD EPYC).", "a search for a step's saddles with the learned potential PET-MAD (68 atoms): 366 s on 16 vCPUs (AMD EPYC).", "rev-vdW-DF2 search for a saddle and its ends in our DFT code, with the learned potential PET-MAD choosing the steps, 2 runs (68 atoms): 329 to 451 s each on 16 vCPUs (AMD EPYC).", "rev-vdW-DF2 relaxation of a slab in our DFT code (64 atoms): 29 s on 16 vCPUs (AMD EPYC).", "rev-vdW-DF2 single point on a slab in our DFT code, with a search for lower electronic states, 3 runs (64 to 68 atoms): 16 to 310 s each on 16 vCPUs (AMD EPYC).", "r²SCAN+rVV10 single point on a slab in our DFT code, with a search for lower electronic states, 2 runs (64 to 68 atoms): 130 to 184 s each on 16 vCPUs (AMD EPYC).", "optB88-vdW single point on a slab in our DFT code, with a search for lower electronic states, 2 runs (64 to 68 atoms): 32 to 43 s each on 16 vCPUs (AMD EPYC).", "RPBE single point on a slab in our DFT code, with a search for lower electronic states, 2 runs (64 to 68 atoms): 24 to 41 s each on 16 vCPUs (AMD EPYC).", "searches for saddles and their ends with a learned potential, and not DFT (68 atoms): 26 s on one shared H100.", "rev-vdW-DF2 force constants of an adsorbate by finite differences in our DFT code (68 atoms): 274 s on 16 vCPUs (AMD EPYC)."]}